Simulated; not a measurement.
{"step": "CHCHCHCHCCHC* → CCHCHCHCCHC* + H*", "face": "Ni(111)", "about": "Part of a network of reactions for the thermal atomic layer deposition of Ni on itself. The slab was cut from the crystal at rev-vdW-DF2's lattice (a = 3.497 Å), and is 6.1 Å thick, with its lowest 50% of atoms held. It's a magnet in rev-vdW-DF2, with up to 0.7 μB on an atom, and the learned potentials that proposed its structures take no spin. In rev-vdW-DF2's tests of this slab with Cl, CO and an adatom, a finer k-mesh than the energies' moved an energy of adsorption by up to 0.01 eV (0.8%), a wider cell (where the site was the same) by 0.007 eV (0.4%), and more held layers by 0.01 eV (0.6%), where the percentages are of those energies' mean size. r²SCAN+rVV10 makes the clean slab a stronger magnet than rev-vdW-DF2 does (0.81 μB an atom against 0.65), and can stand apart on it: counted from CH₄ and H₂, it puts a C atom 0.48 eV higher, against at most 0.13 on the pure metals without spin.", "method": "Plane-wave PAW DFT in our DFT code. rev-vdW-DF2 made the structures and vibrations, from starts that learned potentials proposed, and r²SCAN+rVV10, optB88-vdW and RPBE are single points on those structures. optB88-vdW is close kin to rev-vdW-DF2, so their agreement shows little, and RPBE has no dispersion, so it binds large fragments too weakly. A star marks what is adsorbed. Each fragment is alone in its cell on a clean face, where a film that grows is crowded and rough. Energies are electronic, with no zero-point energy unless they say so. The slab is Ni64, with its lowest 32 atoms held, in a cell of 0.85 nm² by 22.5 Å, with a dipole correction. Its k-mesh is 2×2 shifted for structures and 3×3 shifted for energies, which are extrapolated from a Gaussian smearing of 0.2 eV. Each energy had a search for lower electronic states. rev-vdW-DF2's also tested for a magnet, and the other methods have spin only where it found one. Wavenumbers are with the slab held still, so by the reduced mass the stretch of a bond to one of its atoms is too low, by up to about half where that atom is much the lighter. Reactants and products are each at their lowest found, and apart, from runs that aren't among those timed here. Atoms count as bonded within 1.22 times the sum of their covalent radii plus 0.1 Å, and hollows of different stacking aren't told apart.", "search": "The learned potential PET-MAD began 18 scans and 40 guesses with the bonds half made, and refined the lowest, which it also tried at 24 other places. Another learned potential climbed from 32 copies of the lowest tops. DFT tried 2 of the lowest paths, and a lower one may exist. Moves between sites and conformers are taken to be faster than the step. One calculator jumped between all these structures, which is the likely cause of any warning on its trajectory's energy.", "known_errors": ["Against 15 barriers of small molecules on Ru, Rh, Ir and NiAl, derived from measurements (three are those of functionals that match molecular beams, one of them RPBE), the mean absolute error was 0.41 eV (46% of the mean size) in rev-vdW-DF2, 0.50 (55%) in r²SCAN+rVV10, 0.35 (39%) in optB88-vdW and 0.16 (18%) in RPBE. On average rev-vdW-DF2 put the 7 from the gas 0.56 eV (77%) too low, the 5 splittings on the surface 0.29 eV (31%) too low and the 3 recombinations 0.28 eV (22%) too high. In rev-vdW-DF2, 29 differences between them of over 0.2 eV (0.87 on average) were 58% off, and 86% had the right sign. So rev-vdW-DF2 missed our pass mark (0.2 eV and 25%, with differences under 50% off and 85% right in sign). RPBE met it. Trends between faces are barely tested. No measured case had a halogen, a precursor or a large ligand, or was on Mo or a silicide.", "A random 162 steps were searched again on PET-MAD alone, about three times as hard and from another seed. In rev-vdW-DF2 its top was over 0.1 eV lower (about 14% of a typical barrier) in 24, and that much higher in 11. Only 10 of the lower ones were converged saddles that lead to the products, and those were at most 0.5 eV lower.", "As a test of the program alone, VASP made r²SCAN+rVV10 single points on the same structures for 1099 steps of smaller fragments without spin. Its barriers differed from our DFT code's by a mean 0.004 eV (0.6% of their mean size), and by at most 0.03."], "outcome": "The top is a saddle that was converged on DFT's forces, with a negative curvature along its mode. DFT relaxations from its two sides gave the structures before and after it. Those could stop at 0.05 eV/Å, so either may be a shelf and no true minimum.", "top_above_the_reactants_eV": {"rev-vdW-DF2": 0.5, "r²SCAN+rVV10": 0.49, "optB88-vdW": 0.52, "RPBE": 0.53, "range": "0.04 eV, 8% of their mean size (0.03 eV without RPBE)"}, "reaction_energy_eV": {"rev-vdW-DF2": -0.1, "r²SCAN+rVV10": -0.09, "optB88-vdW": -0.1, "RPBE": -0.09, "range": "0.01 eV, of values near zero (0.01 eV without RPBE)", "signs": "agree"}, "rates": {"about": "By transition-state theory, at kT/h over the highest in free energy of the top and the two sides, with no tunnelling, diffusion or count of equivalent paths. Where two fragments meet, a constant is per site, and is to be multiplied by both coverages. The adsorbate's atoms vibrate harmonically on a rigid slab, with imaginary modes and those under 50 cm⁻¹ raised to that, which understates the entropy of what is loosely bound.", "°C": [200, 300, 400], "forward": {"rev-vdW-DF2_zero_point_change_to_the_top_eV": -0.11, "rev-vdW-DF2_prefactor_over_the_top_at_300_°C_per_s": "1.2e+13", "log10_rate_constant_per_s": {"rev-vdW-DF2": [8.9, 9.7, 10.3], "r²SCAN+rVV10": [8.9, 9.7, 10.3], "optB88-vdW": [8.6, 9.5, 10.1], "RPBE": [8.5, 9.4, 10.0], "range": [0.4, 0.3, 0.3], "range_without_RPBE": [0.3, 0.2, 0.2]}}, "backward": {"rev-vdW-DF2_zero_point_change_to_the_top_eV": -0.03, "rev-vdW-DF2_prefactor_over_the_top_at_300_°C_per_s": "1.4e+13", "log10_rate_constant_per_s": {"rev-vdW-DF2": [7.1, 8.2, 9.0], "r²SCAN+rVV10": [7.2, 8.3, 9.1], "optB88-vdW": [6.8, 8.0, 8.8], "RPBE": [6.8, 8.0, 8.8], "range": [0.4, 0.3, 0.3], "range_without_RPBE": [0.4, 0.3, 0.3]}}}, "in_rev-vdW-DF2": {"apart": {"CHCHCHCHCCHC*": "C to 3 Ni (×3); C to 1 Ni (×4)", "CCHCHCHCCHC*": "C to 3 Ni (×3); C to 1 Ni (×3)", "H*": "H to 3 Ni"}, "along_the_path": {"before": {"eV_against_the_top_on_the_structures_mesh": -0.5, "parting_C11–H12_Å": 1.13, "bonded": "C to 3 Ni (×3); C to 1 Ni (×4)"}, "top": {"eV_against_the_top_on_the_structures_mesh": 0.0, "parting_C11–H12_Å": 1.7, "bonded": "C to 3 Ni (×3); C to 1 Ni (×3); H to 1 Ni"}, "after": {"eV_against_the_top_on_the_structures_mesh": -0.54, "parting_C11–H12_Å": 2.5, "bonded": "C to 3 Ni (×3); C to 1 Ni (×3); H to 3 Ni"}}, "at_the_top": {"bonds_to_the_slab_Å": {"C1–Ni(s)": [1.81, 1.83, 1.96], "C2–Ni(s)": [2.07], "C4–Ni(s)": [1.92, 2.09, 2.25], "C5–Ni(s)": [2.06], "C9–Ni(s)": [2.06], "C11–Ni(s)": [1.82, 1.85, 1.95], "H12–Ni(s)": [1.5]}, "own_bonds_Å": {"C1–C2": 1.41, "C2–C4": 1.44, "C4–C5": 1.44, "C5–C7": 1.41, "C7–C9": 1.44, "C9–C11": 1.42}, "bader_charge_e": -1.17, "bader_charges_e": {"C1": -0.43, "C2": -0.07, "C4": -0.24, "C5": -0.09, "C7": -0.05, "C9": -0.07, "C11": -0.38}, "work_function_eV": {"clean": 5.33, "with_it": 4.34}, "d_band_centre_of_the_bonded_atoms_when_clean_eV": -1.46, "moment_of_the_cell_μB": {"clean": 41.45, "with_it": 38.03}, "largest_move_of_a_slab_atom_Å": 0.29, "wavenumbers_cm-1": "788i 146 167 231 259 297 326 388 412 431 449 490 509 536 559 613 752 785 792 816 887 970 1052 1118 1151 1181 1207 1301 1340 1381 1419 1862 2992 3017 3039 3074", "structure_Å": "C1 0.00 0.00 1.19; C2 -1.05 0.41 2.03; H3 -0.92 1.13 2.85; C4 -2.36 -0.02 1.62; C5 -3.55 0.58 2.17; H6 -3.47 1.53 2.72; C7 -4.76 -0.14 2.30; H8 -5.61 0.35 2.78; C9 -4.85 -1.55 2.05; H10 -5.66 -2.11 2.54; C11 -3.87 -2.20 1.27; H12 -4.10 -3.86 1.52; Ni(s) -0.02 -1.41 0.03; Ni(s) -1.33 0.86 0.03; Ni(s) 1.21 0.77 0.09; Ni(s) -2.52 -1.39 0.28; Ni(s) -3.82 0.84 0.14; Ni(s) -5.11 -1.36 0.02; Ni(s) -3.76 -3.58 0.09"}}, "run_times": ["a search for a fragment's poses with the learned potential PET-MAD (76 atoms): 714 s on 16 vCPUs (AMD EPYC).", "a search for a step's saddles with the learned potential PET-MAD (76 atoms): 640 s on 16 vCPUs (AMD EPYC).", "rev-vdW-DF2 search for a saddle and its ends in our DFT code, with the learned potential PET-MAD choosing the steps (76 atoms): 1,270 s on 16 vCPUs (Intel Xeon).", "rev-vdW-DF2 relaxation of a slab in our DFT code (64 atoms): 78 s on 16 vCPUs (AMD EPYC).", "rev-vdW-DF2 single point on a slab in our DFT code, with a search for lower electronic states, 3 runs (64 to 76 atoms): 145 to 168 s each on 16 vCPUs (AMD EPYC, Intel Xeon).", "r²SCAN+rVV10 single point on a slab in our DFT code, with a search for lower electronic states, 2 runs (64 to 76 atoms): 550 to 740 s each on 16 vCPUs (AMD EPYC, Intel Xeon).", "optB88-vdW single point on a slab in our DFT code, with a search for lower electronic states, 2 runs (64 to 76 atoms): 158 to 234 s each on 16 vCPUs (AMD EPYC, Intel Xeon).", "RPBE single point on a slab in our DFT code, with a search for lower electronic states, 2 runs (64 to 76 atoms): 316 to 1,286 s each on 16 vCPUs (Intel Xeon).", "searches for saddles and their ends with a learned potential, and not DFT (76 atoms): 6 s on one shared H100.", "rev-vdW-DF2 force constants of an adsorbate by finite differences in our DFT code, 2 runs (76 atoms): 739 to 1,382 s each on 16 vCPUs (AMD EPYC, Intel Xeon)."]}